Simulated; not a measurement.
{"formula": "LiGeF5", "space_group": "C2/c", "property": "refractive index and optical absorption", "method": {"name": "r²SCAN by independent particles, moved to HSE06's gap, without excitons, local fields, phonons or spin–orbit coupling", "program": "dft", "known_error": "In our tests on 54 crystals with direct gaps over 1.2 eV, it missed the refractive index measured below the gap by 3% on average, while Abbe numbers were about a quarter too high, and absorption near the edge was often only half the measured."}, "notes": ["The onsets rest on HSE06's gap, which is too narrow in such halides, and leave out excitons, which lower a real edge and so take back part of that error. In our tests on five, that gap lay from 1.5 eV under the measured edge of absorption to 0.3 above it.", "The remaining notes are on the crystal's structure and ground state.", "The gap of a halide in r²SCAN is typically 25 to 35% too narrow, by our tests."], "values": {"refractive_index_at_long_wavelengths": 1.39, "electronic_permittivity": 1.92, "refractive_index_at_589_nm": 1.39, "birefringence_at_long_wavelengths": 0.009, "birefringence_at_589_nm": 0.009, "abbe_number": 100, "onset_of_direct_absorption_at_1_per_μm_eV": 8.67, "onset_above_band_gap_eV": 0.56, "onset_of_direct_absorption_at_10_per_μm_eV": 9.02, "direct_absorption_at_589_nm_per_μm": 0, "efficiency_of_an_ideal_solar_cell_0.5_μm_thick_by_direct_absorption_percent": 0.0}, "structure": {"cell": {"a": 7.8, "b": 6.81, "c": 7.316, "beta": 118.37}, "sites": [["Li", "4e", 0, 0.4245, 0.25], ["Ge", "4a", 0, 0, 0], ["F", "4e", 0, 0.9291, 0.25], ["F", "8f", 0.0358, 0.2499, 0.463], ["F", "8f", 0.2543, 0.0376, 0.1377]], "relaxed_in": "r²SCAN", "starting_structure": "a calculated one from the Alexandria database"}, "ground_state": {"method": "r²SCAN", "program": "dft", "energy_above_hull_meV_per_atom": 0, "magnetic_order": "none"}, "notes_on_the_results": {"notes": ["Every transition is moved up by 1.55 eV, which makes the least direct gap 8.10 eV, as in HSE06. That is also its band gap.", "The transition across r²SCAN's least direct gap, at Γ, is forbidden or nearly so: its Kane energy 2|p|²/m is under 0.01 eV. The first transition at that point whose mean Kane energy is 1 eV or more lies 0.54 eV higher.", "Direct absorption that is under 1 per μm, but can still matter in a thick piece, begins at the least direct gap of 8.10 eV.", "The polarisations' onsets lie close together: their spread, from where one reaches 1 per μm to where all do, is 0.08 eV.", "Up to 15 eV, the mean ε₂, smoothed by 0.1 eV, has peaks of 0.88 at 10.0 eV and 1.6 at 13.8 eV."]}, "run_times": {"this_property": ["HSE06 single point with band energies (14 atoms, 32 k-points, bands at 2 k-points): 12 s on 16 vCPUs (AMD EPYC).", "r²SCAN single point with independent-particle optics (14 atoms, 100 k-points, 96 bands, k·p interpolation between the k-points): 49 s on 4 vCPUs (Intel Xeon).", "r²SCAN single point with independent-particle optics (14 atoms, 100 k-points, 1 k-point for the optics, 30 empty bands): 13 s on 4 vCPUs (AMD EPYC).", "Together these used 7.3 vCPU-minutes."]}}